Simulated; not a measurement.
{"formula": "MnNi2Al5", "space_group": "I4/mmm", "property": "orbital make-up of the electronic states", "method": {"name": "r²SCAN, with Löwdin's projections of the states", "program": "our DFT code", "known_error": "In our tests on 61 crystals, our DFT code and VASP agreed within 0.05 eV on a centre and 1 point on a share nine times in ten, but another choice of orbitals often changes a share by 10 to 60% of itself, and typically moves a centre by 0.1 eV, or by 0.3 for an early metal's d and 0.7 for a metal's p."}, "notes": ["Our DFT code projects the states on free atoms' orbitals, made orthogonal by Löwdin's method, and our own script averages over energy, so counts and shares are approximate.", "A shell's centre is the mean energy of the middle 80% of its filled states, over all its element's atoms, and its marks are the means around their 10% and 90% points. Its count includes its share of the bonds, so a formally empty shell has one too.", "Energies are from the Fermi level, and states are counted down to −12 eV, or −17 for Al 3p. A shell may have gaps between its marks, so its centre is a mean and needn't be a level. Weight in a distant band can pull a mark far out, and the centre too.", "Densities of states are of both spins, and are converged to about 5%, except beside narrow peaks and in dips. Those at the Fermi level are averaged over about 0.1 eV, so beside a steep edge they take in its tail.", "The rest of the states lies in shells that aren't named, such as most elements' outer s, or in no orbital, as between the atoms. Most metals' empty p shells aren't projected on, so their neighbours' counts and shares take in part of that weight.", "The remaining notes are on the crystal's structure and ground state.", "r²SCAN can give a metal moments that are too large, or that the real one lacks, and can choose the wrong order."], "structure": {"cell": {"a": 3.865, "c": 14.099}, "sites": [["Mn", "2a", 0, 0, 0], ["Ni", "4e", 0, 0, 0.2474], ["Al", "2b", 0, 0, 0.5], ["Al", "8g", 0, 0.5, 0.14]], "relaxed_in": "r²SCAN", "starting_structure": "a calculated one from the Alexandria database"}, "values": {"filled_shells": {"Mn 3d": {"electrons_per_atom": 5.9, "centre_eV": -2.66, "lower_mark_eV": -4.4, "upper_mark_eV": -0.9}, "Ni 3d": {"electrons_per_atom": 9.0, "centre_eV": -2.59, "lower_mark_eV": -4.2, "upper_mark_eV": -1.3}, "Al 3p": {"electrons_per_atom": 2.3, "centre_eV": -4.51, "lower_mark_eV": -8.7, "upper_mark_eV": -1.1}}, "states_at_the_fermi_level_per_eV_per_atom": 0.23, "mean_states_per_eV_per_atom_in_ranges_from_the_fermi_level": {"−1.5 to 0 eV": 0.43, "−0.3 to 0 eV": 0.26, "0 to 0.3 eV": 0.25, "0 to 1.5 eV": 0.39}, "shares_at_the_fermi_level_percent": {"Al 3p": 40, "Ni 3d": 28, "Mn 3d": 18, "the rest": 14}, "states_at_the_fermi_level_per_eV_per_atom_of_its_element": {"Mn 3d": 0.34, "Ni 3d": 0.26, "Al 3p": 0.15}}, "ground_state": {"method": "r²SCAN", "program": "our DFT code", "energy_above_hull_meV_per_atom": 56, "magnetic_order": "ferromagnetic"}, "notes_on_the_results": {"notes": ["Within 1.5 eV of the Fermi level the density of states, per eV and atom and averaged over about 0.1 eV, is highest (0.56) at −1.05 eV. Within 1.5 eV of the Fermi level it is lowest (0.23) at the Fermi level."]}, "run_times": {"this_property": ["Our DFT code, r²SCAN single point with density of states (8 atoms, 10×10×10 k-mesh, 18×18×18 k-mesh for the density of states, spin-polarised): 32 s on 16 vCPUs (AMD EPYC)."]}}